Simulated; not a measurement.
{"formula": "Sr6BiO8", "space_group": "Fm-3m", "property": "phonon-limited electrical resistivity", "method": {"name": "An attempt at harmonic phonons and their coupling to each spin's electrons by linear response in PBEsol, without spin–orbit coupling", "program": "dft", "known_error": "It leaves out magnons and disorder of the spins, and in our tests it gave 0.24 to 0.79 times the measured resistivities of seven magnets that are ordered at 300 K, and Fe's current a polarisation of 21%, against 77% measured in a film (arXiv:2412.20531)."}, "notes": ["It's in PBEsol since we don't run r²SCAN's linear response on magnets.", "The remaining notes are on the crystal's structure and ground state.", "Without a U, r²SCAN can turn an insulating oxide or halide with moments into a metal.", "r²SCAN can give a metal moments that are too large, or that the real one lacks, and can choose the wrong order."], "caution": "The crystal's structure or ground state is in some doubt; see the notes after the results.", "structure": {"cell": {"a": 10.247}, "sites": [["Sr", "24d", 0, 0.25, 0.25], ["Bi", "4a", 0, 0, 0], ["O", "8c", 0.25, 0.25, 0.25], ["O", "24e", 0.2218, 0, 0]], "relaxed_in": "r²SCAN", "starting_structure": "a calculated one from the Alexandria database"}, "values": {"resistivity_300K_microohm_cm": null}, "ground_state": {"method": "r²SCAN", "program": "dft", "energy_above_hull_meV_per_atom": 34, "magnetic_order": "ferromagnetic", "kind_of_order_is_decided_in_this_method": false}, "notes_on_the_results": {"notes": ["No value is given. PBEsol loses its moments, so the response would be of another state than the ground state's. Either state may be the real one.", "The remaining notes are on the crystal's structure and ground state.", "The magnetic order is undecided, since no order with opposed spins was tried.", "The ground state's Fermi level lies about 1.0 eV above a gap of about 1.0 eV, with 1 electron between them for every 15 atoms, and about 0.5 eV below a gap of about 2.3 eV, with 1 hole between them for every 15 atoms.", "By the formula's charges, its Bi has a partly filled s shell, so in the real crystal those ions may split into two valences, and have no moments. In our tests the lowest forms of BaBiO₃, SrBiO₃ and BiO₂ had two Bi sites and no moments."]}, "run_times": {"this_property": ["PBEsol single point, 3 runs (15 atoms): from 9 s (4×4×4 k-mesh, spin-polarised) to 18 s (7×7×7 k-mesh, spin-polarised) on 4 vCPUs (AMD EPYC), summing to 36 s.", "PBEsol relaxation (15 atoms, 5×5×5 k-mesh, 6 steps): 15 s on 4 vCPUs (AMD EPYC).", "Together these used 3.4 vCPU-minutes."]}}